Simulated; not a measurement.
{"formula": "ZnAs2O4", "space_group": "P2_1/c", "property": "point defect", "of": {"defect": "interstitial H"}, "method": {"name": "HSE06 supercell at one k-point, with the atoms held where r²SCAN+rVV10 left them after a search in PBEsol, and corrected for its size", "program": "VASP 6.6.1, with our DFT code for the band gap and the permittivities, and pydefect 0.10.1 for the correction", "known_error": "Hydrogen's levels were 0.09 eV from measured ones on average in eight semiconductors, though in wide gaps it came out deep where a shallow state is also seen."}, "notes": ["Charges from +1 to −1 were calculated, in a supercell of 112 atoms whose images lie 10.0 Å apart. There, at one mean-value k-point, away from Γ, VASP relaxed eleven defect structures with PBEsol, and then, with r²SCAN+rVV10, the best at each charge that the defect held. A relaxation stops, often at its first step in the second functional, once it is predicted to gain under 4 meV more in the first or 8 meV in the second, and that gain is counted. One that runs out of steps may have up to 50 meV left. The size correction (after Kumagai and Oba) uses a static permittivity of 6.7 to 9.8 by axis.", "Only its likeliest places were calculated, so a lower one may have been missed. Only the nearest neighbours are listed, so longer bonds may be left out.", "The remaining notes are on the crystal's structure and ground state.", "The gap in r²SCAN+rVV10 is typically 20 to 30% too narrow, by our tests."], "caution": "Some of these results are doubtful; see the notes after them.", "values": {"host_band_gap_eV": 4.84, "stable_charges": [1, -1], "further_charges_may_be_stable": true, "transition_levels": [{"charges": "+1/-1", "above_valence_band_eV": 3.49, "below_conduction_band_eV": 1.35}]}, "structure": {"cell": {"a": 4.531, "b": 4.989, "c": 17.469, "beta": 91.07}, "sites": [["Zn", "4e", 0.2452, 0.0122, 0.2487], ["As", "4e", 0.0094, 0.7267, 0.0906], ["As", "4e", 0.4926, 0.7175, 0.9068], ["O", "4e", 0.0093, 0.2346, 0.8091], ["O", "4e", 0.1097, 0.6204, 0.9117], ["O", "4e", 0.3915, 0.6295, 0.0836], ["O", "4e", 0.496, 0.2372, 0.6936]], "relaxed_in": "r²SCAN+rVV10", "starting_structure": "a measured one from the Crystallography Open Database"}, "ground_state": {"method": "r²SCAN+rVV10", "program": "our DFT code", "energy_above_hull_meV_per_atom": 0, "magnetic_order": "none"}, "notes_on_the_results": {"notes": ["VASP then ran HSE06 on three of the defect's structures and on the perfect cell, with the atoms held. Those are the states that were stable in r²SCAN or might become so, and the hybrid hasn't tested any other charge. The valence-band top is the perfect cell's highest level, moved by r²SCAN's step from its k-point to the true top, and the gap of 4.8 eV is HSE06's by our DFT code.", "As the Fermi level rises through the gap, the defect's charge goes from +1 to −1. (+1/−1) lies 3.49 eV above the valence-band top and 1.35 eV below the conduction-band bottom. It takes more than one electron at once, but there the charge 0 lies 0.04 eV higher, so near that a negative U isn't shown.", "Counting from the valence-band top, the study from r²SCAN+rVV10's energies, in the same gap, has (+1/−1) at 3.33 eV.", "At a charge of +1, it has 1 O at 1.03 Å. At a charge of −1, it has 1 As at 1.59 Å.", "HSE06 often makes so wide a gap too narrow, by a few tenths of an eV or, in the widest, by over 2 eV, so levels may lie further from one edge or both than is given, and one just inside the true gap may be missed.", "The remaining notes are on the crystal's structure and ground state.", "An estimate puts this formula's other structure higher. It rests on a stored DFT result in our DFT code's r²SCAN+D4, shifted by a fit to the scale of our DFT code's r²SCAN+rVV10. Only the shift depends on a structure that a learned potential relaxed."]}, "run_times": {"this_property": ["Our DFT code, r²SCAN single point, 2 runs (28 atoms): 12 s (24 k-points) and 58 s (96 k-points) on 4 vCPUs (Intel Xeon).", "Our DFT code, r²SCAN single point with band energies, 4 runs (28 atoms): from 17 s (50 k-points, bands at 4 k-points) to 98 s (24 k-points, bands at 32 k-points) on 4 vCPUs, summing to 4.3 min.", "Our DFT code, HSE06 single point with band energies (28 atoms, 18 k-points, bands at 2 k-points): 3.2 min on 16 vCPUs (Intel Xeon Platinum 8124M).", "Our DFT code, r²SCAN DFPT Γ-point phonons, permittivity and Born charges with their ground state (28 atoms, 24 k-points, further k-points of its own for the field's response): 3.6 min on 4 vCPUs (AMD EPYC).", "pydefect, finite-size charge corrections, 13 runs: 2 to 5 s each on 4 vCPUs, summing to 43 s.", "Its runs, timed or not, include those on the perfect crystal, and the semilocal search for the defect's structures."]}}